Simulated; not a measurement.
{"formula": "Ca2ZnSn2", "space_group": "C2/m", "property": "plasma frequency and Fermi velocity", "method": {"name": "r²SCAN", "program": "The DFT code and BoltzTraP2 26.3.1", "known_error": "In our tests on 28 metals, its plasma frequencies missed the measured ones by 13% in the median and were mostly too high, most of all in the magnets Fe and FeSn, at 1.7 and 2.6 times the measured."}, "notes": ["BoltzTraP2 interpolated the bands from 1639 irreducible k-points. The sums over the Fermi surface are at 300 K, without spin–orbit coupling. The plasma frequency is Drude's, unscreened. All electrons are taken to have one mean free path λ, which isn't calculated. Correlations that make electrons heavier are left out."], "values": {"plasma_frequency_eV": 1.74, "rms_fermi_velocity_1e5_m_per_s": 3.8, "resistivity_times_mean_free_path_1e-16_ohm_m2": 70.8, "lowest_plasma_frequency_eV": 1.42, "highest_plasma_frequency_eV": 2.05, "resistivity_times_mean_free_path_along_best_axis_1e-16_ohm_m2": 53.6, "resistivity_times_mean_free_path_along_worst_axis_1e-16_ohm_m2": 106}, "structure": {"cell": {"a": 11.258, "b": 4.773, "c": 11.161, "beta": 118.15}, "sites": [["Ca", "4i", 0.0122, 0, 0.3331], ["Ca", "4i", 0.18, 0, 0.1031], ["Zn", "4i", 0.2827, 0, 0.6502], ["Sn", "4i", 0.3535, 0, 0.4366], ["Sn", "4i", 0.4771, 0, 0.1199]], "relaxed_in": "r²SCAN", "starting_structure": "a calculated one from the Alexandria database"}, "ground_state": {"method": "r²SCAN", "program": "dft", "energy_above_hull_meV_per_atom": 34, "magnetic_order": "none"}, "notes_on_the_results": {"notes": ["The plasma frequency is 2.05 eV along b, 1.67 at 13° from a and 1.42 at 13° from the normal to the ab plane, with a root mean square of 1.74. On their own k-mesh, these sums have 0.21 states per eV and atom at the Fermi level.", "The resistivity times λ is 53.6 × 10⁻¹⁶ Ω m² along b, 70.1 at 7° from the normal to the bc plane and 106 at 7° from c, with a harmonic mean of 70.8."]}, "run_times": {"this_property": ["r²SCAN single point with band energies, 7 runs (10 atoms, 192 k-points): from 13 s (bands at 257 k-points) to 63 s (bands at 1,639 k-points) on 16 vCPUs, summing to 3.2 min.", "BoltzTraP2, band interpolation and Boltzmann transport, 4 runs (10 atoms, 5 bands): from 2 s (86 irreducible k-points) to 12 s (1,639 irreducible k-points) on 4 vCPUs (Intel Xeon), summing to 21 s.", "Together these used 53 vCPU-minutes."]}}